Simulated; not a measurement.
{"formula": "MgTiO3", "space_group": "P-1", "property": "phonon spectrum", "method": {"name": "harmonic phonons by finite displacements in r²SCAN", "program": "The DFT code for the forces and phonopy 4.13 for the interpolation, with our own scripts for the force constants and sums", "known_error": "In our tests of r²SCAN on insulators without moments, the highest optical frequency at Γ, without any longitudinal shift, was typically 1.3% from the measured one (91 crystals) and the entropy at 298 K 1.2% (62), with nine in ten within about 6 and 4%, but one soft polar mode was 30% too low."}, "notes": ["The force constants are from frozen waves at 8 distinct wavevectors, on a superlattice that is at least 10 Å across.", "The LO–TO splitting is from Born charges and ε∞ found by perturbation theory with r²SCAN.", "The optical frequencies at Γ are without the shift of the longitudinal modes.", "The sums over the modes are given whether or not the crystal survives to each temperature, and leave out anharmonicity and thermal expansion.", "An instability between the calculated wavevectors could be missed, as could a weak one to a uniform strain.", "The Debye temperature is that of a Debye spectrum with the same mean frequency, and can lie far from the usual one, which rests on the sound waves.", "The dispersion's lines are in the reciprocal axes of the conventional cell, and run from Γ up to the wave that doubles the primitive cell. A point with * is interpolated, which is least sure for the lowest branches, and can make a real mode imaginary. At ζ = 0 the longitudinal modes have their shift for that direction.", "Wavevectors q are in the reciprocal axes of the conventional cell.", "The remaining notes are on the crystal's structure and ground state.", "In a wide-gap oxide of Ti, V, Nb, Ta, Mo or W, the gap in r²SCAN is typically 0 to 15% below the measured edge of absorption, by our tests."], "caution": "The crystal's structure or ground state is in some doubt; see the notes after the results.", "structure": {"cell": {"a": 5.421, "b": 5.466, "c": 5.714, "alpha": 64.89, "beta": 70.92, "gamma": 71.89}, "sites": [["Mg", "2i", 0.0772, 0.451, 0.2457], ["Ti", "2i", 0.4127, 0.7496, 0.5756], ["O", "2i", 0.1643, 0.6852, 0.8716], ["O", "2i", 0.267, 0.5415, 0.4539], ["O", "2i", 0.3466, 0.1049, 0.3417]], "relaxed_in": "r²SCAN", "starting_structure": "a calculated one from the Alexandria database"}, "values": {"has_imaginary_modes": false, "highest_frequency_cm-1": 930, "optical_frequencies_at_gamma_cm-1": [143, 192, 208, 229, 230, 262, 278, 291, 322, 335, 359, 390, 398, 398, 424, 450, 464, 471, 484, 484, 548, 608, 620, 728, 733, 805, 865], "highest_longitudinal_frequency_at_gamma_cm-1": 930, "frequencies_at_zone_boundary_cm-1": {"q = (0, 0, 1/2)": [47, 79, 149, 152, 190, 213, 233, 236, 262, 266, 294, 308, 341, 349, 352, 376, 422, 444, 445, 463, 480, 480, 493, 544, 608, 627, 738, 789, 883, 887], "q = (0, 1/2, 0)": [53, 116, 143, 171, 171, 221, 242, 249, 274, 291, 302, 308, 326, 332, 378, 393, 407, 434, 449, 477, 500, 507, 518, 533, 626, 661, 733, 831, 834, 859], "q = (0, 1/2, 1/2)": [75, 94, 117, 142, 206, 220, 257, 262, 264, 283, 289, 318, 350, 367, 380, 394, 410, 411, 453, 473, 484, 501, 513, 530, 636, 694, 733, 736, 861, 863], "q = (1/2, 1/2, 0)": [90, 126, 127, 179, 182, 213, 233, 242, 262, 300, 307, 324, 354, 356, 365, 386, 421, 430, 458, 462, 478, 522, 532, 566, 607, 633, 744, 760, 827, 895], "q = (1/2, 0, 1/2)": [96, 108, 136, 140, 199, 221, 230, 248, 267, 277, 308, 316, 318, 330, 377, 412, 432, 433, 436, 447, 452, 483, 543, 549, 592, 662, 771, 775, 798, 888], "q = (1/2, 0, 0)": [102, 103, 133, 155, 194, 203, 219, 233, 258, 279, 303, 314, 332, 336, 358, 394, 419, 443, 448, 480, 481, 498, 536, 550, 587, 673, 738, 739, 852, 885], "q = (1/2, 1/2, 1/2)": [113, 130, 169, 171, 201, 203, 231, 244, 271, 276, 296, 312, 352, 364, 398, 417, 423, 424, 447, 457, 477, 526, 529, 588, 628, 648, 735, 735, 819, 862]}, "dispersion_cm-1": {"(ζ, 0, 0)": {"ζ = 0": [0, 0, 0, 143, 192, 209, 230, 233, 262, 278, 292, 322, 341, 359, 393, 398, 423, 450, 454, 471, 482, 484, 498, 548, 620, 663, 728, 744, 865, 878], "ζ = 1/4*": [57, 65, 124, 160, 181, 195, 215, 245, 255, 282, 285, 325, 340, 349, 375, 393, 432, 441, 454, 472, 475, 496, 509, 555, 606, 668, 732, 743, 858, 882], "ζ = 1/2": [102, 103, 133, 155, 194, 203, 219, 233, 258, 279, 303, 314, 332, 336, 358, 394, 419, 443, 448, 480, 481, 498, 536, 550, 587, 673, 738, 739, 852, 885]}, "(0, ζ, 0)": {"ζ = 0": [0, 0, 0, 143, 192, 210, 230, 238, 262, 278, 291, 322, 359, 375, 395, 398, 421, 430, 450, 471, 480, 484, 541, 548, 620, 659, 728, 805, 850, 865], "ζ = 1/4*": [38, 57, 116, 155, 196, 201, 235, 249, 263, 270, 291, 317, 347, 367, 384, 398, 413, 433, 442, 476, 494, 499, 524, 541, 623, 661, 730, 816, 845, 862], "ζ = 1/2": [53, 116, 143, 171, 171, 221, 242, 249, 274, 291, 302, 308, 326, 332, 378, 393, 407, 434, 449, 477, 500, 507, 518, 533, 626, 661, 733, 831, 834, 859]}, "(0, 0, ζ)": {"ζ = 0": [0, 0, 0, 143, 192, 210, 229, 230, 262, 278, 293, 322, 336, 359, 391, 398, 406, 427, 450, 465, 471, 484, 498, 548, 608, 620, 728, 782, 865, 911], "ζ = 1/4*": [31, 56, 91, 157, 181, 216, 228, 239, 268, 275, 286, 308, 337, 354, 381, 382, 417, 431, 450, 464, 471, 488, 493, 546, 608, 624, 733, 786, 871, 903], "ζ = 1/2": [47, 79, 149, 152, 190, 213, 233, 236, 262, 266, 294, 308, 341, 349, 352, 376, 422, 444, 445, 463, 480, 480, 493, 544, 608, 627, 738, 789, 883, 887]}}, "density_of_states": {"bin_width_cm-1": 50, "percent_of_modes": [1, 4, 5, 7, 9, 9, 9, 8, 11, 9, 7, 2, 4, 2, 4, 3, 3, 4, 0]}, "mean_frequency_cm-1": 410, "mean_frequency_by_element_cm-1": {"Mg": 335, "Ti": 361, "O": 451}, "debye_temperature_of_the_mean_frequency_K": 786, "widest_gap_cm-1": 0, "zero_point_energy_meV_per_atom": 76.2, "vibrational_free_energy_meV_per_atom": {"50 K": 76, "100 K": 75, "200 K": 68, "298 K": 55, "600 K": -20, "1000 K": -174}, "vibrational_entropy_J_per_K_mol_atoms": {"50 K": 0.8, "100 K": 3.3, "200 K": 9.9, "298 K": 16.2, "600 K": 30.6, "1000 K": 42.6}, "isochoric_heat_capacity_J_per_K_mol_atoms": {"50 K": 1.8, "100 K": 6.0, "200 K": 13.5, "298 K": 17.9, "600 K": 22.7, "1000 K": 24.1}, "isochoric_specific_heat_at_298_K_J_per_g_K": 0.745, "mean_on_site_force_constant_N_per_m": {"Mg": 185, "Ti": 510, "O": 237}, "rms_displacement_along_one_axis_at_298_K_Å": {"Mg": 0.092, "Ti": 0.082, "O": 0.097}, "rms_displacement_along_one_axis_at_0_K_Å": {"Mg": 0.052, "Ti": 0.04, "O": 0.058}, "rms_displacement_by_axis_at_298_K_Å": {"Mg": {"a": 0.078, "b": 0.097, "c": 0.09}, "Ti": {"a": 0.073, "b": 0.069, "c": 0.093}, "O": {"a": 0.085, "b": 0.091, "c": 0.1}}}, "measured": ["Measured on MgTiO3 (R-3): Debye temperature 687 K (from elastic constants, from the density and sound velocities measured by Liebermann).", "Measured on MgTiO3 (R-3): heat capacity 91.9 J/(mol K) (298 K).", "Measured on MgTiO3 (geikielite, R-3): heat capacity 91.9 J/(mol K) (298.15 K).", "Measured on MgTiO3 (R-3): highest zone-centre phonon 714 cm⁻¹ (powder, 293 K, Raman spectroscopy).", "Measured on MgTiO3 (geikielite, rhombohedral, R-3): standard entropy 17.82 cal/(mol K) (298 K).", "Measured on MgTiO3 (R-3): standard entropy 74.65 J/(mol K) (298.15 K, adiabatic calorimetry).", "Measured on MgTiO3 (R-3): standard entropy 74.52 J/(mol K) (298 K)."], "ground_state": {"method": "r²SCAN", "program": "dft", "energy_above_hull_meV_per_atom": 134, "magnetic_order": "none"}, "notes_on_the_results": {"notes": ["The zone's boundary is listed only where a wave doubles the cell. The softest mode there has 42% of its kinetic energy on Ti, 39% on O and 19% on Mg. O moves furthest.", "The spectrum has no gap wider than 6 cm⁻¹.", "The remaining notes are on the crystal's structure and ground state.", "The crystal lies 134 meV per atom above another structure of this formula, a measured one (COD 9003758) in space group R-3."]}, "run_times": {"this_property": ["r²SCAN single point, 145 runs: from 16 s (10 atoms, 96 k-points) to 64 s (20 atoms, 48 k-points) on 4 vCPUs (Intel Xeon), summing to 86 min.", "r²SCAN DFPT permittivity and Born charges with their ground state (10 atoms, 80 k-points, further k-points of its own for the field's response): 12 s on 16 vCPUs (Intel Xeon).", "phonopy, phonon spectrum and thermal properties from given force constants (10 atoms): 4 s on 4 vCPUs (AMD EPYC).", "phonopy, phonon density of states from given force constants (10 atoms): 3 s on 4 vCPUs (AMD EPYC).", "phonopy, phonon dispersion from given force constants (10 atoms): 1 s on 4 vCPUs (AMD EPYC).", "Together these used 5.8 vCPU-hours."]}}